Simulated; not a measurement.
{"formula": "FrGdW2O8", "space_group": "C2/c", "property": "orbital make-up of the electronic states", "method": {"name": "r²SCAN+U (U = 3 eV on W), with Löwdin's projections of the states", "program": "our DFT code", "known_error": "In our tests on eleven compounds of Cr to Ni, VASP's U, which acts on other orbitals than our DFT code's, gave the d states 1 to 9 points more of the valence edge, in one made the lowest empty state another band's, and moved the d states' centre up by up to 0.4 eV and the anion's p down by up to 0.6 in the five where those were compared, while another choice of orbitals often changes a share by 10 to 60% of itself."}, "notes": ["Our DFT code projects the states on free atoms' orbitals, made orthogonal by Löwdin's method, and our own script averages over energy, so counts and shares are approximate.", "A shell's centre is the mean energy of the middle 80% of its filled states, over all its element's atoms, and its marks are the means around their 10% and 90% points. Its count includes its share of the bonds, so a formally empty shell has one too.", "What a shell has below the lowest energy that is counted, as in the 2s bands of N, O and F, is left out, so its count can be short.", "r²SCAN puts Gd's filled 4f states about 3 eV too high, and its empty ones too low.", "Energies are from the valence-band top, and states are counted down to −12 eV. A shell may have gaps between its marks, so its centre is a mean and needn't be a level. Weight in a distant band can pull a mark far out, and the centre too.", "The U lowers the filled states of the shell that it acts on and raises the empty ones, so these figures depend on its size.", "The shares of the highest filled and the lowest empty state are means over any states that are degenerate with them. Those within 0.3 eV can differ, since a flatter band nearby can outweigh that state.", "The rest of the states lies in shells that aren't named, such as most elements' outer s, or in no orbital, as between the atoms. Most metals' empty p shells aren't projected on, so their neighbours' counts and shares take in part of that weight.", "The d shell of Gd is wide enough to take in part of the neighbours' states, so its weight in the filled states can be too high.", "These states are calculated without spin–orbit coupling, which would split Gd 4f and W 5d.", "The remaining notes are on the crystal's structure and ground state.", "Nearly all the compounds of Fr from which the hull is built are copies of like elements' compounds, so a missing competing phase is likelier than usual.", "In our tests on oxides, the gap in r²SCAN with a U missed measured ones by 0.5 eV on average, and was about as often too wide as too narrow.", "With spin–orbit coupling a gap in r²SCAN+U is usually too narrow, so it needn't be nearer the real one than the gap without.", "r²SCAN+U can choose the wrong magnetic order, or give one to a crystal that really has none."], "caution": "The crystal's structure or ground state is in some doubt; see the notes after the results.", "structure": {"cell": {"a": 10.837, "b": 10.749, "c": 7.643, "beta": 130.15}, "sites": [["Fr", "4e", 0, 0.196, 0.25], ["Gd", "4e", 0, 0.7737, 0.25], ["W", "8f", 0.1911, 0.4962, 0.7245], ["O", "8f", 0.022, 0.3943, 0.9682], ["O", "8f", 0.1382, 0.0789, 0.7066], ["O", "8f", 0.1832, 0.4357, 0.4293], ["O", "8f", 0.2261, 0.1548, 0.1334]], "relaxed_in": "r²SCAN+U (U = 3 eV on W)", "starting_structure": "a guess, made by putting other elements into another crystal's structure, with its cell estimated from like compounds, by learned potentials and a fit to DFT's volumes"}, "values": {"filled_shells": {"Gd 5d": {"electrons_per_atom": 1.1, "centre_eV": -2.74, "lower_mark_eV": -4.9, "upper_mark_eV": -0.8}, "Gd 4f": {"electrons_per_atom": 7.1, "centre_eV": -2.52, "lower_mark_eV": -2.9, "upper_mark_eV": -2.1}, "W 5d": {"electrons_per_atom": 3.0, "centre_eV": -3.76, "lower_mark_eV": -5.3, "upper_mark_eV": -1.8}, "O 2p": {"electrons_per_atom": 4.9, "centre_eV": -2.12, "lower_mark_eV": -4.7, "upper_mark_eV": -0.4}}, "shares_within_0.3_eV_of_the_valence_band_top_percent": {"O 2p": 94, "Gd 4f": 1, "W 5d": 1, "Gd 5d": 1, "the rest": 4}, "shares_within_0.3_eV_of_the_conduction_band_bottom_percent": {"W 5d": 60, "O 2p": 24, "Gd 4f": 7, "Gd 5d": 6, "the rest": 4}, "shares_of_the_highest_filled_state_percent": {"O 2p": 93, "Gd 4f": 1, "the rest": 6}, "shares_of_the_lowest_empty_state_percent": {"W 5d": 63, "O 2p": 23, "Gd 5d": 8, "Gd 4f": 3, "the rest": 3}}, "ground_state": {"method": "r²SCAN+U", "program": "our DFT code", "energy_above_hull_meV_per_atom": 9, "magnetic_order": "antiferromagnetic", "kind_of_order_is_decided_in_this_method": false}, "notes_on_the_results": {"notes": ["The remaining notes are on the crystal's structure and ground state.", "The magnetic order is undecided, since the lowest states are too close to rank with confidence."]}, "run_times": {"this_property": ["Our DFT code, r²SCAN+U single point with density of states (24 atoms, 80 k-points, 810-point k-mesh for the density of states, spin-polarised): 18 min on 16 vCPUs (Intel Xeon)."]}}